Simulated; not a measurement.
{"formula": "KAuUSe3", "space_group": "Cmcm", "property": "relaxed structure and formation energy", "method": {"name": "r²SCAN+rVV10", "program": "dft", "known_error": "On compounds of Pa to Cm in our tests, with or without rVV10, it missed over 50 measured formation enthalpies by 0.07 to 0.08 eV per atom and 147 volumes by 2.2% on average. Its competing phases and elements may have used any of our builds. Put on one zero, their energies agreed within 0.13 meV per atom in nine of ten, but about one magnetic run in fifty ended in another state."}, "notes": ["A learned potential took the relaxation's first steps, and DFT finished it. No distortion of lower symmetry was looked for, except any that an order of spins or orbitals brings, so the crystal may be unstable against one.", "The values with spin–orbit coupling rest on a further run, with no atom moved and the spins started along c. All the others leave it out. With Pa to Cm we haven't tested the coupling's effect on the formation energy against measurement, and it can differ much between functionals and between programs.", "The hull is built from a list of measured and predicted phases of these elements, in the same method. Most of those were relaxed by a learned potential and then loosely by DFT, which in a few left the potential's cell as it was.", "In our tests the cohesive energies of 22 transition metals missed by 0.4 eV per atom on average, and a compound carries its elements' errors in proportion.", "In our tests the cohesive energies of Th to Cm missed by up to 1 eV per atom.", "A label such as Se1 counts that element's sites, in the structure's order.", "The formation energy is relative to bcc K, fcc Au, α-U and trigonal Se.", "Our list of phases has no other structure of this formula, so none was compared.", "A partly filled 5f shell has several states in r²SCAN, and a calculation can end in one that is up to 0.1 eV per atom above the lowest, with another gap and another ranking of the magnetic orders.", "The moments on uranium are the spins alone, without the orbital moment, which opposes the spin and is usually as large or larger. The real moments on uranium, and their order, may be quite different, or they may vanish.", "Uranium has no stable isotope, so this crystal is radioactive.", "Its two gaps alone don't show whether spin–orbit coupling has inverted the bands.", "With spin–orbit coupling a gap in r²SCAN+rVV10 is usually too narrow, unless the bands are inverted, so it needn't be nearer the real one than the gap without.", "r²SCAN+rVV10 can choose the wrong magnetic order, or give one to a crystal that really has none."], "caution": "Some of these results are doubtful; see the notes after them.", "values": {"formation_energy_eV_per_atom": -1.224, "energy_above_hull_meV_per_atom": 0, "cohesive_energy_eV_per_atom": 4.37, "band_gap_eV": 0.49, "gap_is_direct": false, "least_direct_gap_eV": 0.69, "density_g_per_cm3": 7.35, "volume_Å3_per_atom": 26.78, "magnetic_order": "ferromagnetic", "kind_of_order_is_decided_in_this_method": false, "net_moment_μB_per_formula_unit": 2.0, "formation_energy_with_spin_orbit_eV_per_atom": -1.219, "band_gap_with_spin_orbit_eV": 0.25, "dimensions_of_bonding": 3, "is_polar": false, "nearest_neighbours_Å": {"Au–Se": 2.55, "U–Se": 2.88, "K–Se": 3.31}, "neighbours": {"K": "8 Se (2 at 3.31, 4 at 3.44 and 2 at 3.59 Å)", "Au": "4 Se (2 at 2.55 and 2 at 2.66 Å) [AuSe₄ tetrahedron, angles 103 to 118°]", "U": "6 Se at 2.88 Å [USe₆ octahedron, angles 85 to 95°]", "Se1": "2 Au at 2.66 Å, 2 U at 2.88 Å and 2 K at 3.31 Å", "Se2": "1 Au at 2.55 Å, 2 U at 2.88 Å and 3 K (2 at 3.44 and 1 at 3.59 Å)"}, "shortest_distances_of_other_pairs_Å": {"Au–U": 3.45, "K–Au": 3.63}, "lowest_mixture_of_other_formulas": [{"formula": "KU2Se6", "space_group": "Immm", "share_of_atoms": 0.5, "formation_energy_eV_per_atom": -1.362, "structure_is_from": "the Materials Project"}, {"formula": "K2USe3", "space_group": "C2/m", "share_of_atoms": 0.333, "formation_energy_eV_per_atom": -1.606, "structure_is_by_analogy": true}, {"formula": "Au", "share_of_atoms": 0.167}], "energy_above_that_mixture_meV_per_atom": -8}, "structure": {"cell": {"a": 4.154, "b": 14.439, "c": 10.716}, "sites": [["K", "4c", 0, 0.2493, 0.25], ["Au", "4c", 0, 0.543, 0.25], ["U", "4a", 0, 0, 0], ["Se", "4c", 0, 0.9276, 0.25], ["Se", "8f", 0, 0.3657, 0.546]], "relaxed_in": "r²SCAN+rVV10", "before_relaxation": {"source": "a calculated one from the Open Quantum Materials Database", "space_group": "Cmcm", "cell": {"a": 4.189, "b": 14.933, "c": 10.782}, "sites": [["K", "4c", 0, 0.2482, 0.25], ["Au", "4c", 0, 0.5431, 0.25], ["U", "4a", 0, 0, 0], ["Se", "4c", 0, 0.9302, 0.25], ["Se", "8f", 0, 0.3716, 0.5421]]}}, "notes_on_the_results": {"notes": ["Another state ties with parallel spins, which are shown by convention.", "Through its 4 Se, Au shares edges with 4 U, and corners with 2 Au (Au–Se–Au 103°). Through its 6 Se, U shares edges with 4 Au and 2 U, and corners with 2 U (U–Se–U 137°). That count leaves out K.", "The relaxed crystal is itself among the listed phases, one from OQMD.", "The magnetic order is undecided, since the lowest states are too close to rank with confidence.", "The band gap is indirect, from the zone-boundary point k = (0, 1, 0) to a point near k = (0.37, 1, 0). Both edges of the gap belong to the majority spin. The least direct gap within one spin lies at a point near k = (0.33, 1, 0). r²SCAN puts the filled 5f levels of uranium too high and the empty ones too low, so the real gap may be much wider than r²SCAN's. Here k is in the reciprocal axes of the conventional cell."]}, "run_times": {"relaxation_and_ground_state": ["The learned potential PET-OMat, first guess at the structure, which DFT may not use (12 atoms): 11 s on 4 vCPUs (AMD EPYC).", "r²SCAN+rVV10 single point, 2 runs (12 atoms): 30 s (81 k-points, light settings) and 57 s (48 k-points, spin-polarised) on 4 vCPUs (Intel Xeon).", "r²SCAN+rVV10 single point, 10 runs (spin-polarised): from 9 s (12 atoms, 80 k-points, light settings) to 83 s (24 atoms, 40 k-points, light settings) on 16 vCPUs, summing to 6.7 min.", "r²SCAN+rVV10 relaxation, 3 runs (spin-polarised): from 2.7 min (12 atoms, 81 k-points, 7 steps) to 20 min (24 atoms, 72 k-points, 6 steps) on 16 vCPUs (Intel Xeon), summing to 41 min.", "r²SCAN+rVV10 single point, 4 runs (spin-polarised, light settings): from 26 s to 2.1 min (both of those: 24 atoms, 40 k-points) on 16 vCPUs, summing to 5.1 min.", "r²SCAN+rVV10 relaxation, with its SCF unconverged (12 atoms, 144 k-points, spin-polarised): 3.3 min on 16 vCPUs (Intel Xeon).", "r²SCAN+rVV10 single point with band energies, 3 runs (12 atoms, spin-polarised): from 28 s (48 k-points, bands at 17 k-points) to 55 s (144 k-points, bands at 24 k-points) on 16 vCPUs, summing to 1.9 min.", "r²SCAN+rVV10+SOC single point with band energies, 2 runs (12 atoms, 48 k-points): 36 s (bands at 17 k-points) and 49 s (with a search for the band edges over many further k-points) on 16 vCPUs (Intel Xeon).", "Together these used 16 vCPU-hours."]}}